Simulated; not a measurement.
{"formula": "Co2MnSn", "space_group": "Fm-3m", "property": "relaxed structure and ground state", "method": {"name": "revPBE+D3", "program": "dft", "in_general": "The crystal is relaxed with density functional theory in a plane-wave PAW code, using revPBE+D3, with spin. That is revPBE, a GGA functional, with the D3(BJ) correction for dispersion forces. DFT starts from a learned potential's guess (PET-MAD or PET-OMat) where that lies near the starting structure, and from the starting structure too where the guess goes far. A few collinear magnetic orders are tried wherever a moment survives, and the relaxation keeps the starting symmetry unless such an order lowers it. All this is at 0 K, for perfectly ordered crystals, without zero-point energy, spin–orbit coupling or a Hubbard U."}, "structure": {"cell": {"a": 5.908}, "sites": [["Co", "8c", 0.25, 0.25, 0.25], ["Mn", "4a", 0, 0, 0], ["Sn", "4b", 0.5, 0.5, 0.5]], "relaxed_in": "revPBE+D3", "starting_structure": "a measured one from the Crystallography Open Database", "before_relaxation": {"space_group": "Fm-3m", "cell": {"a": 6.01}, "sites": [["Co", "8c", 0.25, 0.25, 0.25], ["Mn", "4a", 0, 0, 0], ["Sn", "4b", 0.5, 0.5, 0.5]]}}, "values": {"volume_Å3_per_atom": 12.89, "density_g_per_cm3": 9.39, "formation_energy_eV_per_atom": -0.174, "band_gap_eV": 0.0, "magnetic_order": "ferromagnetic", "net_spin_moment_μB_per_formula_unit": 5.02, "largest_atomic_spin_moment_μB": 3.11}, "measured": ["Measured at an unlisted temperature: a = 6.010 Å (Monatshefte für Chemie 107, 977, 1976; COD 1525316). The relaxed volume is 5.0% smaller."], "notes_on_the_results": {"notes": ["Relaxed Co₂MnSn: space group Fm-3m, 4 atoms in the primitive cell, 12.89 Å³ per atom, 9.39 g/cm³", "Neighbours: Co has 4 Sn at 2.56 Å, 4 Mn at 2.56 Å and 6 Co at 2.95 Å. Mn has 8 Co at 2.56 Å and 6 Sn at 2.95 Å. Sn has 8 Co at 2.56 Å and 6 Mn at 2.95 Å.", "Formation energy: −0.174 eV per atom, from ferromagnetic hcp Co (space group P6_3/mmc), antiferromagnetic γ-Mn (space group I4/mmm, not its usual form) and white Sn (space group I4_1/amd; revPBE+D3 puts this form 96 meV per atom lower than grey Sn).", "Magnetism: ferromagnetic, with a net moment of 5.02 μB per formula unit (μ₀M = 1.135 T). The moments within atomic spheres, whose radii are about 0.4 of each atom's shortest bond and so grow with it, are Co 1.01, Mn 3.11, Sn −0.04 μB.", "This is the lowest state found from eight collinear starts. On the structure relaxed from parallel spins, rougher runs with fewer k-points give the states these energies in meV per Co or Mn atom, by the share of Mn–Mn pairs that are opposed: parallel, 0; half at 4.18 Å and 2/3 at 5.91 Å, +108; half at 4.18 Å and all at 5.91 Å, +132; 2/3 at 4.18 Å and none at 5.91 Å, +133. With each relaxed and with the full k-points, the best other state of this shape lies 131 meV per Co or Mn atom higher. One opposed order ends in a cell of another shape, which differs from this one by a strain of up to 9%, and lies 115 meV per Co or Mn atom above this state. That isn't a coupling of the spins, and isn't counted as one. An order that turns over less often, as with two layers up and two down, or unevenly, as with one spin in four, lies closer to parallel spins, at +108 meV per Co or Mn atom in the rougher runs, but isn't counted as the best other state. The list leaves out further states, from +152 up.", "Band gap (revPBE+D3): none, so it is a metal. The density of states at the Fermi level, averaged over about 0.1 eV, is 0.32 per eV per atom. Its spin polarisation is 83%, in favour of the majority spin. It isn't a half-metal: the minority spin has a gap of 0.46 eV, but the Fermi level lies 0.12 eV below it."]}, "run_times": {"this_calculation": ["revPBE+D3 single point, 13 runs (spin-polarised): from 2 s (4 atoms, 6×6×6 k-mesh) to 74 s (8 atoms, 810 k-points) on 4 vCPUs, summing to 3.9 min.", "revPBE+D3 relaxation, 5 runs (spin-polarised): from 8 s (4 atoms, 9×9×9 k-mesh, 4 steps) to 8.1 min (8 atoms, 392 k-points, 10 steps) on 4 vCPUs, summing to 11 min.", "revPBE+D3 relaxation, 3 runs (8 atoms, spin-polarised): from 9 s (392 k-points, 4 steps) to 2.5 min (392 k-points, 10 steps) on 16 vCPUs, summing to 5.1 min.", "revPBE+D3 single point with band energies, 2 runs (4 atoms, 16×16×16 k-mesh, spin-polarised): 11 s (bands at 5 k-points) and 21 s (bands at 145 k-points) on 4 vCPUs (Intel Xeon).", "s-dftd3, D3 dispersion energies at several volumes (4 atoms): 2 s on 4 vCPUs (AMD EPYC).", "Together these used 2.4 vCPU-hours."]}}